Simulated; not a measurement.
{"formula": "C2H6K3O8P", "space_group": "P-1", "property": "orbital make-up of the electronic states", "method": {"name": "r²SCAN+rVV10, with Löwdin's projections of the states", "program": "our DFT code", "known_error": "In our tests on 61 crystals, our DFT code and VASP agreed within 0.05 eV on a centre and 1 point on a share nine times in ten, but another choice of orbitals often changes a share by 10 to 60% of itself, and typically moves a centre by 0.1 eV, or by 0.3 for an early metal's d and 0.7 for a metal's p."}, "notes": ["Our DFT code projects the states on free atoms' orbitals, made orthogonal by Löwdin's method, and our own script averages over energy, so counts and shares are approximate.", "A shell's centre is the mean energy of the middle 80% of its filled states, over all its element's atoms, and its marks are the means around their 10% and 90% points. Its count includes its share of the bonds, so a formally empty shell has one too.", "What a shell has below the lowest energy that is counted, as in the 2s bands of N, O and F, is left out, so its count can be short.", "Energies are from the valence-band top, and states are counted down to −12 eV, or −17 for K 3p. A shell may have gaps between its marks, so its centre is a mean and needn't be a level. Weight in a distant band can pull a mark far out, and the centre too.", "The shares of the highest filled and the lowest empty state are means over any states that are degenerate with them. Those within 0.3 eV can differ, since a flatter band nearby can outweigh that state.", "The remaining notes are on the crystal's structure and ground state.", "The gap in r²SCAN+rVV10 is typically 20 to 30% too narrow, by our tests."], "caution": "Some of these results are doubtful; see the notes after them.", "values": {"filled_shells": {"K 3p": {"electrons_per_atom": 6.0, "centre_eV": -11.08, "lower_mark_eV": -11.3, "upper_mark_eV": -10.9}, "H 1s": {"electrons_per_atom": 0.5, "centre_eV": -5.65, "lower_mark_eV": -7.6, "upper_mark_eV": -1.8}, "C 2p": {"electrons_per_atom": 2.2, "centre_eV": -5.21, "lower_mark_eV": -7.7, "upper_mark_eV": -1.5}, "P 3p": {"electrons_per_atom": 1.1, "centre_eV": -4.35, "lower_mark_eV": -7.3, "upper_mark_eV": -2.1}, "O 2p": {"electrons_per_atom": 5.0, "centre_eV": -2.53, "lower_mark_eV": -6.6, "upper_mark_eV": -0.3}}, "shares_within_0.3_eV_of_the_valence_band_top_percent": {"O 2p": 94, "C 2p": 3, "H 1s": 1, "the rest": 3}, "shares_within_0.3_eV_of_the_conduction_band_bottom_percent": {"C 2p": 16, "H 1s": 15, "O 2p": 11, "the rest": 57}, "shares_of_the_highest_filled_state_percent": {"O 2p": 96, "C 2p": 2, "the rest": 2}, "shares_of_the_lowest_empty_state_percent": {"H 1s": 14, "C 2p": 6, "O 2p": 5, "the rest": 75}}, "structure": {"cell": {"a": 7.179, "b": 7.369, "c": 9.238, "alpha": 86.38, "beta": 79.73, "gamma": 81.03}, "sites": [["K", "2i", 0.0545, 0.1338, 0.1643], ["K", "2i", 0.2937, 0.4645, 0.7727], ["K", "2i", 0.4179, 0.9995, 0.794], ["H", "2i", 0.0565, 0.8789, 0.4227], ["H", "2i", 0.1119, 0.6383, 0.4291], ["H", "2i", 0.227, 0.3333, 0.325], ["H", "2i", 0.3093, 0.3494, 0.0725], ["H", "2i", 0.3467, 0.2299, 0.4411], ["H", "2i", 0.4735, 0.7219, 0.9885], ["C", "2i", 0.1734, 0.7653, 0.3967], ["C", "2i", 0.3234, 0.7744, 0.4926], ["P", "2i", 0.1282, 0.6881, 0.1341], ["O", "2i", 0.0673, 0.1957, 0.8472], ["O", "2i", 0.1205, 0.4867, 0.1806], ["O", "2i", 0.2475, 0.7164, 0.983], ["O", "2i", 0.2519, 0.768, 0.2436], ["O", "2i", 0.2593, 0.7916, 0.6275], ["O", "2i", 0.2658, 0.2127, 0.3689], ["O", "2i", 0.3941, 0.2532, 0.0132], ["O", "2i", 0.4973, 0.7589, 0.4339]], "relaxed_in": "r²SCAN+rVV10", "starting_structure": "a measured one from the Crystallography Open Database"}, "ground_state": {"method": "r²SCAN+rVV10", "program": "our DFT code", "energy_above_hull_meV_per_atom": 66, "magnetic_order": "none"}, "notes_on_the_results": {"notes": ["The highest energy at which K 3p holds most of the states is −10.82 eV, and the next band begins 2.85 eV above that.", "The rest of the states lies in shells that aren't named, such as most elements' outer s, or in no orbital, as between the atoms. At the conduction-band bottom it is so large that the named shells are a poor description. Most metals' empty p shells aren't projected on, so their neighbours' counts and shares take in part of that weight."]}, "run_times": {"this_property": ["Our DFT code, r²SCAN+rVV10 single point with density of states (40 atoms, 48 k-points, 384-point k-mesh for the density of states): 1.7 min on 16 vCPUs (AMD EPYC)."]}}